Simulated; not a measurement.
{"formula": "Nb12WO33", "space_group": "C2", "property": "effective masses", "method": {"name": "r²SCAN without spin–orbit coupling or phonons, as the bare bands' conductivity masses, averaged over each edge's carriers at 300 K", "program": "The DFT code and BoltzTraP2 26.3.1", "known_error": "We have no test on bands as narrow as its holes', whose masses depend strongly on the functional, and whose real carriers often hop as small polarons, while in our tests the electrons' masses of 12 semiconductors were 8% off HSE06's."}, "notes": ["A carrier's mass is the harmonic mean over directions.", "The distance to the next band is the least at one k-point, among the states within 0.1 eV of the edge.", "Values are capped at 50 mₑ. A heavier mass is only rough, and the interpolation's noise can make it far too light.", "Coordinates of k are in the reciprocal axes of the conventional cell.", "The remaining notes are on the crystal's structure and ground state.", "The gap in r²SCAN is typically 20 to 30% too narrow, by our tests."], "structure": {"cell": {"a": 22.432, "b": 3.822, "c": 17.837, "beta": 123.4}, "sites": [["Nb", "4c", 0.035, 0.0085, 0.2867], ["Nb", "4c", 0.0828, -0.0323, 0.619], ["Nb", "4c", 0.1311, 0.5122, 0.2324], ["Nb", "4c", 0.1333, 0.9962, 0.9543], ["Nb", "4c", 0.2011, 0.0061, 0.5262], ["Nb", "4c", 0.248, 0.5003, 0.1375], ["W", "2a", 0, 0.2537, 0], ["O", "2b", 0, -0.0071, 0.5], ["O", "4c", 0.0241, 0.0035, 0.6735], ["O", "4c", 0.0338, 0.5079, 0.0986], ["O", "4c", 0.0496, 0.0037, 0.8442], ["O", "4c", 0.0496, 0.5077, 0.2708], ["O", "4c", 0.072, 1.0018, 0.0137], ["O", "4c", 0.0903, 0.494, 0.6313], ["O", "4c", 0.1055, 0.0087, 0.2316], ["O", "4c", 0.1223, 0.007, 0.4038], ["O", "4c", 0.1479, 0.0019, 0.5749], ["O", "4c", 0.1494, 0.5006, 0.9908], ["O", "4c", 0.1748, -0.0022, 0.7504], ["O", "4c", 0.1793, 0.5054, 0.1763], ["O", "4c", 0.1969, 0.0029, 0.9189], ["O", "4c", 0.2067, 0.5074, 0.349], ["O", "4c", 0.2218, 0.5063, 0.5195], ["O", "4c", 0.2243, 1.0013, 0.1029]], "relaxed_in": "r²SCAN", "starting_structure": "a calculated one from the Materials Project"}, "values": {"electron_mass_mₑ": 0.97, "electron_masses_by_direction_mₑ": {"along b": 0.44, "at 18° from the normal to the ab plane": 2.0, "at 18° from a": 3.2}, "electron_density_of_states_mass_mₑ": 1.1, "effective_density_of_conduction_states_at_300_K_per_cm3": 2.9e+19, "conduction_bottom_at": "Γ", "distance_to_the_next_conduction_band_eV": 0.13, "hole_mass_mₑ": 7.8, "hole_masses_by_direction_mₑ": {"along b": 3.5, "at 3° from c": 12, "at 3° from the normal to the bc plane": "over 50"}, "hole_density_of_states_mass_mₑ": 7.2, "effective_density_of_valence_states_at_300_K_per_cm3": 4.9e+20, "valence_top_at": "zone-boundary point k = (0.5, 0.5, 0)", "distance_to_the_next_valence_band_eV": 0.01}, "ground_state": {"method": "r²SCAN", "program": "dft", "energy_above_hull_meV_per_atom": 0, "magnetic_order": "none"}, "notes_on_the_results": {"notes": ["Holes, whose edge lies at the zone-boundary point k = (0.5, 0.5, 0): 3.47 mₑ along b, 12.5 at 3° from c and 67 at 3° from the normal to the bc plane, with a harmonic mean of 7.83. Their density-of-states mass, with all bands and valleys, is 7.21 mₑ. At the edge's own wavevector, the next band lies 0.06 eV lower. Among the states within 0.1 eV of the edge, that vertical distance falls to about 0.01 eV."]}, "run_times": {"this_property": ["r²SCAN single point with band energies, 6 runs (46 atoms, 24 k-points): from 18 s (bands at 1 k-point) to 3.7 min (bands at 320 k-points) on 16 vCPUs (AMD EPYC), summing to 13 min.", "BoltzTraP2, band interpolation and Boltzmann transport (46 atoms, 12 bands, 433 irreducible k-points): 5 s on 4 vCPUs (AMD EPYC).", "Together these used 3.6 vCPU-hours."]}}